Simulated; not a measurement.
{"formula": "VAu2", "space_group": "C2/m", "property": "relaxed structure and ground state", "method": {"name": "HSEsol", "program": "dft", "in_general": "The crystal is relaxed with density functional theory in a plane-wave PAW code, using HSEsol, a hybrid of PBEsol with a quarter of exact exchange at short range, with spin. DFT starts from a learned potential's guess (PET-MAD or PET-OMat) where that lies near the starting structure, and from the starting structure too where the guess goes far. A few collinear magnetic orders are tried wherever a moment survives, and the relaxation keeps the starting symmetry unless such an order lowers it. All this is at 0 K, for perfectly ordered crystals, without zero-point energy, spin–orbit coupling, a Hubbard U or long-range dispersion forces. Here r²SCAN relaxes each crystal first and searches its magnetic orders. HSEsol then relaxes it again on a coarser k-mesh, and its energy is corrected to the usual mesh by the change that r²SCAN shows between the two. In HSE06, where we tested it, that leaves an error of about 2 meV per atom in an insulator, and up to 20 in a metal. Where both functionals give a crystal no moments and a gap of over 0.15 eV, and r²SCAN shows that the coarser mesh displaces its structure, that is corrected in the same way.", "caveats": ["In a magnetic alloy or element, HSEsol has several states of the d orbitals, and one of lower symmetry may lie below this one. In our tests in HSE06 one did in four of eight such metals, by 0.04 to 0.21 eV per atom. Opposed spins can themselves lower the symmetry and reach such a state, so the difference between the two orders may be off by as much.", "HSEsol keeps HSE06's screening length, which HSE06's authors chose partly by its agreement with 13 solids' measured band gaps.", "It is sometimes given in Amm2, a subgroup of this structure's Cmcm."]}, "notes": ["In a magnetic alloy or element, HSEsol has several states of the d orbitals, and one of lower symmetry may lie below this one. In our tests in HSE06 one did in four of eight such metals, by 0.04 to 0.21 eV per atom. Opposed spins can themselves lower the symmetry and reach such a state, so the difference between the two orders may be off by as much.", "HSEsol began from r²SCAN's result, and ran on a coarser k-mesh. Its energy is corrected to the usual mesh by the change that r²SCAN shows between the two, which in a metal leaves it uncertain by 5 to 20 meV per atom."], "values": {"volume_Å3_per_atom": 16.31, "density_g_per_cm3": 15.1, "formation_energy_eV_per_atom": -0.265, "band_gap_eV": 0.0, "magnetic_order": "antiferromagnetic", "net_spin_moment_μB_per_formula_unit": 0.0, "largest_atomic_spin_moment_μB": 2.32}, "structure": {"cell": {"a": 9.171, "b": 3.573, "c": 3.178, "beta": 109.97}, "sites": [["V", "2a", 0, 0, 0], ["Au", "4i", 0.3379, 0, 0.3376]], "relaxed_in": "HSEsol", "starting_structure": "a measured one from the Crystallography Open Database", "before_relaxation": {"space_group": "Cmcm", "cell": {"a": 8.482, "b": 4.81, "c": 4.684}, "sites": [["V", "4c", 0, 0.22, 0.25], ["Au", "8g", 0.17, 0.72, 0.25]]}}, "measured": ["Measured at an unlisted temperature, in space group Cmcm: a = 8.482 Å, b = 4.810 Å and c = 4.684 Å (Zeitschrift für Metallkunde 53, 433, 1962; COD 1510476). The relaxed volume is 2.4% larger. The relaxed crystal has another symmetry than the measured one: its cell's shape differs by strains of up to 6.4%, and its atoms are displaced by up to 0.16 Å. The measured crystal has twice as many atoms in its primitive cell."], "notes_on_the_results": {"notes": ["Relaxed VAu₂: space group C2/m, which is within 0.1 Å of space group Immm, 3 atoms in the primitive cell, 16.31 Å³ per atom, 15.10 g/cm³", "The crystal began in space group Cmcm with 6 atoms in the primitive cell, and lost some of that symmetry.", "Neighbours: V has 10 Au (4 at 2.76, 4 at 2.77 and 2 at 2.91 Å) and 2 V at 3.18 Å. Au has 5 V (2 at 2.76, 2 at 2.77 and 1 at 2.91 Å) and 7 Au (1 at 2.79, 4 at 2.83 and 2 at 3.18 Å).", "DFT ends in this structure both from the starting structure and from a learned potential's guess.", "Formation energy: −0.265 eV per atom, from bcc V (space group Im-3m, ferromagnetic in the lowest state that our search found in HSEsol, unlike the real metal) and fcc Au (space group Fm-3m).", "Magnetism: antiferromagnetic, with no net moment. Spins are opposed in all of the V–V pairs at 3.18 Å and in none at 3.57 Å. The moments within atomic spheres, whose radii are about 0.4 of each atom's shortest bond and so grow with it, are V ±2.32 μB. r²SCAN searched the magnetic orders from ten collinear starts, and its best with opposed spins was then relaxed in HSEsol, as were parallel spins. In HSEsol it lies 136 meV per V below them, give or take 60 on these k-meshes. In r²SCAN itself, the best order with opposed spins lies 125 meV per V below parallel spins.", "r²SCAN had relaxed the crystal to 16.69 Å³ per atom.", "Band gap (HSEsol): none, so it is a metal."]}, "run_times": {"this_calculation": ["r²SCAN single point, 11 runs: from 12 s (6 atoms, 192 k-points, spin-polarised) to 45 s (12 atoms, 150 k-points, spin-polarised, light settings) on 4 vCPUs (Intel Xeon), summing to 4.5 min.", "r²SCAN single point, 9 runs (spin-polarised): from 8 s (12 atoms, 160 k-points, light settings) to 68 s (12 atoms, 486 k-points) on 16 vCPUs, summing to 3.8 min.", "r²SCAN relaxation, 8 runs (spin-polarised): from 11 s (6 atoms, 448 k-points, 4 steps) to 92 s (12 atoms, 480 k-points, 5 steps) on 16 vCPUs, summing to 5.0 min.", "r²SCAN relaxation (6 atoms, 144 k-points, spin-polarised, 4 steps): 38 s on 4 vCPUs (Intel Xeon).", "HSEsol single point, 2 runs (12 atoms, 96 k-points, spin-polarised): 5.7 to 6.5 min each on 32 vCPUs (AMD EPYC).", "HSEsol single point, 2 runs (6 atoms, 192 k-points, spin-polarised): 72 to 80 s each on 16 vCPUs (AMD EPYC).", "HSEsol relaxation (12 atoms, 96 k-points, spin-polarised, 7 steps): 44 min on 32 vCPUs (Intel Xeon).", "HSEsol relaxation (6 atoms, 192 k-points, spin-polarised, 5 steps): 6.0 min on 16 vCPUs (AMD EPYC).", "Together these used 35 vCPU-hours."]}}